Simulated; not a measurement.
{"formula": "KAl3(SO4)2(OH)6", "space_group": "R-3m", "property": "the volume at which its energy is least, and the bulk modulus", "method": {"name": "AFQMC on the volume, starting from the crystal as relaxed in r²SCAN", "program": "Our DFT code; VASP 6.6.1", "by_quantity": ["bulk modulus: AFQMC, under hydrostatic pressure; in a supercell of 26 atoms, carried to the infinite crystal by the RPA", "volume: AFQMC; in a supercell of 26 atoms, carried to the infinite crystal by the RPA"], "in_general": "Auxiliary-field quantum Monte Carlo (AFQMC), without a constraint, in a supercell of up to 168 electrons, carried to the infinite crystal by Hartree–Fock and the random-phase approximation (RPA). It takes three volumes, without vibrations. For twelve simple crystals its volumes lay 0.9% above the measurements in Goldzak et al. (2022) on average, and r²SCAN's 1.2%. Its bulk moduli missed by 2% (at most 8%), and r²SCAN's by 3%. Our DFT code does the random walk, with harder atomic datasets than a ground state's, at their own cutoff. VASP gives Hartree–Fock and the RPA. Our own scripts choose the supercells, extrapolate in the basis and the k-mesh, and add the parts.", "caveats": ["Our DFT code calculated the energy by auxiliary-field quantum Monte Carlo (AFQMC) at 8.47, 9.36 and 10.35 Å³ per atom, in a supercell of 26 atoms at one k-point, with a basis made from PBEsol's orbitals. VASP carried it to the infinite crystal by the random-phase approximation (RPA) on Hartree–Fock orbitals. The cell's shape changes as it does under a slight pressure in r²SCAN. At each volume, r²SCAN relaxed the atoms.", "The errors are judged from the walk's noise, and from our tests on other crystals against measurements and in larger supercells.", "Correlation in the outer cores of Al and As is left out here, and in tests with the RPA that omission enlarged three compounds' volumes by 0.7 to 2.5%."]}, "notes": ["Our DFT code calculated the energy by auxiliary-field quantum Monte Carlo (AFQMC) at 8.47, 9.36 and 10.35 Å³ per atom, in a supercell of 26 atoms at one k-point, with a basis made from PBEsol's orbitals. VASP carried it to the infinite crystal by the random-phase approximation (RPA) on Hartree–Fock orbitals. The cell's shape changes as it does under a slight pressure in r²SCAN. At each volume, r²SCAN relaxed the atoms.", "The errors are judged from the walk's noise, and from our tests on other crystals against measurements and in larger supercells. The curve's shape is r²SCAN's: the volume takes only its slope from AFQMC, and the bulk modulus its curvature too."], "structure": {"cell": {"a": 6.993, "c": 17.244}, "sites": [["K", "3a", 0, 0, 0], ["Al", "9d", 0.5, 0, 0.5], ["H", "18h", 0.1372, 0.8628, 0.5537], ["S", "6c", 0, 0, 0.3035], ["O", "6c", 0, 0, 0.388], ["O", "18h", 0.1153, 0.8847, 0.726], ["O", "18h", 0.1261, 0.8739, 0.1403]], "relaxed_in": "r²SCAN", "starting_structure": "a measured one from the Crystallography Open Database"}, "values": {"volume_by_AFQMC_in_Å³_per_atom": 9.28, "correction_by_AFQMC_to_the_volume_in_%": -0.9, "bulk_modulus_by_AFQMC_in_GPa": 61}, "notes_on_the_results": {"notes": ["Volume by AFQMC: 9.28 ± 0.14 Å³ per atom, with the atoms at rest, which is 0.9% smaller than r²SCAN's 9.36. The difference is no more than the error, so it doesn't settle which volume is the larger.", "Bulk modulus by AFQMC: 61 ± 9 GPa, at that volume. On the same path r²SCAN gives 53 GPa, at its own volume.", "From the smallest volume to the largest, AFQMC's energy changes by −1 meV per atom, and r²SCAN's by −6. Of AFQMC's, Hartree–Fock gives −34, the RPA's correlation 32 and the walk 2.", "Found in the same way, and set against r²SCAN's, the volume with Hartree–Fock alone is over 5% larger, and with the RPA on Hartree–Fock orbitals it is about 1% smaller."], "on_the_method": {"uncertainty_of_the_calculation": {"bulk modulus": "9.0 GPa", "volume": "0.14 Å³ per atom"}}}, "run_times": {"this_calculation": ["Our DFT code, PBEsol ground state (26 atoms, 3×3×3 k-mesh): 7 s on 4 vCPUs (AMD EPYC).", "Our DFT code, r²SCAN relaxation in a fixed cell, 5 runs (26 atoms, 196 k-points): from 10 s (6 steps) to 17 s (7 steps) on 16 vCPUs (AMD EPYC), summing to 63 s.", "Our DFT code, free-projection AFQMC energy with its PBEsol orbitals, 3 runs (26 atoms, 1 k-point, 118 correlated electrons, 384 orbitals): from 38 min to 57 min (both of those: statistical error of 0.5 meV per atom) on 32 vCPUs, summing to 2.5 h."]}}